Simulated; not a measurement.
{"formula": "Ca2VN3", "space_group": "Cmce", "property": "spin–orbit splittings at the band edges", "method": {"name": "r²SCAN with spin–orbit coupling", "program": "dft", "known_error": "In our tests on 11 semiconductors with no atom heavier than tellurium, r²SCAN's split-off energies were typically 5% under the measured ones (in Carrier and Wei, arXiv:cond-mat/0403409), while its gaps are usually too narrow, and its spin splittings have had only one test against measurement (Sakano et al., arXiv:1205.3005)."}, "notes": ["The bands, and so the gap, were made self-consistent with spin–orbit coupling, with no atom moved.", "The crystal has an inversion, which with time reversal keeps every level twofold, so no band's spins are split.", "The remaining notes are on the crystal's structure and ground state.", "The gap in r²SCAN is typically 20 to 30% too narrow, by our tests."], "caution": "The crystal's structure or ground state is in some doubt; see the notes after the results.", "structure": {"cell": {"a": 5.542, "b": 10.52, "c": 11.567}, "sites": [["Ca", "8f", 0, 0.045, 0.1469], ["Ca", "8f", 0, 0.1364, 0.5775], ["V", "8f", 0, 0.2496, 0.8392], ["N", "8e", 0.25, 0.3038, 0.25], ["N", "8f", 0, 0.084, 0.3648], ["N", "8f", 0, 0.1581, 0.966]], "relaxed_in": "r²SCAN", "starting_structure": "a guess, made by putting other elements into another crystal's structure, and relaxing or resizing it with learned potentials"}, "values": {"r²SCAN_gap_without_the_coupling_eV": 1.74, "r²SCAN_gap_with_the_coupling_eV": 1.74, "valence_top_at": "Γ", "conduction_bottom_at": "Γ", "valence_spin_splitting_meV": 0, "valence_spin_splitting_coefficient_α_eV_Å": 0, "conduction_spin_splitting_meV": 0, "conduction_spin_splitting_coefficient_α_eV_Å": 0}, "ground_state": {"method": "r²SCAN", "program": "dft", "energy_above_hull_meV_per_atom": 9, "magnetic_order": "none"}, "notes_on_the_results": {"notes": ["Without the coupling, neither edge is a threefold level that lies clear of the other bands, so no split-off energy is given.", "The remaining notes are on the crystal's structure and ground state.", "The crystal lies 9 meV per atom above another structure of this formula, a measured one (COD 8100807) in space group C2/c."]}, "run_times": {"this_property": ["r²SCAN+SOC single point with band energies (24 atoms, 32 k-points, with a search for the band edges over many further k-points): 28 s on 16 vCPUs (AMD EPYC)."]}}